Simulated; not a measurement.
{"formula": "NaB(OH)4", "space_group": "P2_1/c", "property": "dielectric response", "method": {"name": "r²SCAN perturbation theory for the field, and r²SCAN+rVV10 finite displacements for the vibrations, at 0 K", "program": "dft"}, "notes": ["Harmonic stretches of bonds to H lie several per cent above the real ones.", "Any group that turns in the real crystal, and would add to the static permittivity, is held here in one orientation.", "The indices and the reflectance, at normal incidence, hold well below the gap and above the vibrations, and the polarisability is by Clausius and Mossotti's relation. A single permittivity is a mean over directions, and the single index and the reflectance follow from the mean electronic permittivity. The principal indices are listed lowest first, and the birefringence is their spread.", "Tensors have x along a and y in the plane of a and b, and a Born tensor is that of the atom at its site's listed position, with a row for each direction of the field. An element's sites are numbered in the structure's order.", "The listed frequencies are harmonic, at Γ and transverse, with each degenerate set given once. Stability away from Γ wasn't calculated.", "The remaining notes are on the crystal's structure and ground state.", "The gap in r²SCAN+rVV10 is typically 20 to 30% too narrow, by our tests."], "caution": "Some of these results are doubtful; see the notes after them.", "values": {"static_permittivity": 4.55, "electronic_permittivity": 2.22, "ionic_permittivity": 2.33, "refractive_index": 1.49, "principal_refractive_indices": [1.465, 1.497, 1.509], "birefringence": 0.044, "reflectance_below_the_gap": 0.039, "electronic_polarisability_Å3_per_formula_unit": 5.79, "static_permittivity_tensor": [[4.53, 0, -0.26], [0, 4.11, 0], [-0.26, 0, 5.0]], "electronic_permittivity_tensor": [[2.16, 0, 0.04], [0, 2.28, 0], [0.04, 0, 2.22]], "born_charges_e": [{"site": "Na", "mean": 1.04, "tensor": [[1.12, 0, -0.07], [0.01, 0.95, 0], [-0.07, -0.01, 1.06]]}, {"site": "H1", "mean": 0.53, "tensor": [[0.74, 0.18, 0.22], [0.22, 0.43, 0.14], [0.26, 0.13, 0.42]]}, {"site": "H2", "mean": 0.62, "tensor": [[0.32, -0.18, -0.03], [-0.11, 1.14, 0.22], [-0.04, 0.3, 0.4]]}, {"site": "H3", "mean": 0.56, "tensor": [[0.35, 0.06, 0.12], [0.03, 0.48, 0.28], [0.04, 0.29, 0.85]]}, {"site": "H4", "mean": 0.4, "tensor": [[0.39, 0.09, -0.06], [0.1, 0.39, 0], [-0.06, -0.02, 0.42]]}, {"site": "B", "mean": 2.11, "tensor": [[1.98, -0.03, 0.06], [-0.14, 2.13, 0.02], [0.09, -0.02, 2.21]]}, {"site": "O1", "mean": -1.34, "tensor": [[-1.41, 0.15, 0.31], [0.14, -1.31, -0.2], [0.34, -0.18, -1.3]]}, {"site": "O2", "mean": -1.33, "tensor": [[-1.04, -0.09, -0.21], [-0.06, -1.37, 0.23], [-0.26, 0.3, -1.57]]}, {"site": "O3", "mean": -1.37, "tensor": [[-1.18, -0.13, -0.14], [-0.17, -1.75, -0.06], [-0.15, -0.07, -1.19]]}, {"site": "O4", "mean": -1.22, "tensor": [[-1.26, 0.31, -0.19], [0.31, -1.09, -0.02], [-0.17, 0, -1.29]]}], "infrared_active_frequencies_cm-1": [27, 63, 128, 132, 142, 174, 182, 209, 231, 237, 241, 258, 271, 297, 302, 397, 418, 422, 430, 437, 512, 517, 523, 539, 544, 550, 589, 737, 742, 764, 774, 826, 837, 874, 893, 901, 944, 965, 979, 998, 1003, 1082, 1099, 1228, 1242, 1257, 1259, 1315, 1329, 3269, 3284, 3410, 3413, 3514, 3516, 3772, 3777], "permittivity_that_each_adds": [0.01, 0.03, 0.12, 0.01, 0.18, 0.11, 0.18, 0.1, 0.26, 0.0, 0.12, 0.03, 0.04, 0.05, 0.01, 0.15, 0.0, 0.1, 0.0, 0.1, 0.01, 0.0, 0.01, 0.01, 0.01, 0.01, 0.03, 0.02, 0.0, 0.04, 0.05, 0.02, 0.02, 0.06, 0.0, 0.03, 0.11, 0.04, 0.0, 0.01, 0.03, 0.01, 0.08, 0.04, 0.01, 0.0, 0.01, 0.0, 0.02, 0.0, 0.03, 0.0, 0.02, 0.0, 0.01, 0.0, 0.0], "other_optical_frequencies_cm-1": [121, 130, 131, 137, 145, 148, 149, 161, 175, 180, 200, 213, 221, 245, 256, 257, 279, 283, 367, 397, 403, 421, 449, 505, 515, 524, 531, 534, 560, 587, 741, 742, 758, 809, 815, 825, 853, 886, 927, 928, 957, 978, 987, 1005, 1059, 1106, 1241, 1255, 1286, 1299, 1315, 1341, 3268, 3336, 3401, 3408, 3490, 3491, 3772, 3783], "highest_polar_longitudinal_frequency_cm-1": 3784}, "measured": ["Measured on NaBO2(H2O)2 (P-1): refractive index 1.439 (at 589 nm, least principal value).", "Measured on NaBO2(H2O)2 (P-1): refractive index 1.484 (at 589 nm, greatest principal value)."], "structure": {"cell": {"a": 6.071, "b": 10.297, "c": 5.808, "beta": 112.44}, "sites": [["Na", "4e", 0.2438, 0.0205, 0.2521], ["H", "4e", -0.0255, 0.621, 0.9204], ["H", "4e", 0.1349, 0.6903, 0.4295], ["H", "4e", 0.3872, 0.0919, 0.8506], ["H", "4e", 0.489, 0.7521, 0.3599], ["B", "4e", 0.2763, 0.5918, 0.2244], ["O", "4e", 0.1422, 0.5983, 0.3858], ["O", "4e", 0.1421, 0.6458, 0.9747], ["O", "4e", 0.3323, 0.0457, 0.6909], ["O", "4e", 0.4917, 0.161, 0.1657]], "relaxed_in": "r²SCAN+rVV10", "starting_structure": "a measured one from the Crystallography Open Database"}, "ground_state": {"method": "r²SCAN+rVV10", "program": "dft", "energy_above_hull_meV_per_atom": 0, "magnetic_order": "none"}, "notes_on_the_results": {"notes": ["Light that passes straight through the layers has indices of 1.465 and 1.497, which differ by 0.032.", "For a field straight across the layers the static permittivity is 4.11. Of the 2.33 that the ions add to the mean permittivity, 0.26 comes from the vibration at 231 cm⁻¹ (kinetic energy 69% O and 25% Na). The lowest vibration that adds 0.1 or more is at 128 cm⁻¹ (57% O and 35% Na), and adds 0.12. The polar vibrations' mean frequency, weighted by what each adds and taken over inverse squares, is 240 cm⁻¹. That leaves out those under 128 cm⁻¹, which together add only 0.04.", "The lowest optical vibration's kinetic energy is 64% O, 22% Na and 11% B, and the highest one's 94% H.", "The lowest vibration at Γ, at 27 cm⁻¹, is too near zero to tell whether the crystal would distort.", "The structure's symmetry forbids piezoelectricity.", "The remaining notes are on the crystal's structure and ground state.", "Its volume ends 6% smaller than in the measured structure from which it began. The calculation leaves out thermal and zero-point expansion."], "on_the_method": {"known_error": "In our tests against measurements, in r²SCAN, electronic permittivities of main-group and closed-shell compounds were typically 4% too high (65 crystals), and static ones under 20 were 4% off (85, mostly measured at room temperature), but no tested crystal was molecular or hydrogen-bonded."}}, "run_times": {"this_property": ["r²SCAN+rVV10 finite-difference Γ-point phonons with their ground state (40 atoms, 32 k-points): 5.2 min on 16 vCPUs (Intel Xeon).", "r²SCAN DFPT permittivity and Born charges with their ground state (40 atoms, 32 k-points, further k-points of its own for the field's response): 20 s on 16 vCPUs (AMD EPYC).", "Together these used 88 vCPU-minutes."]}}